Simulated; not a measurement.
{"formula": "Co4NiAl5", "space_group": "P4/mmm", "property": "plasma frequency and Fermi velocity", "method": {"name": "r²SCAN", "program": "The DFT code and BoltzTraP2 26.3.1", "known_error": "In our tests on 28 metals, its plasma frequencies missed the measured ones by 13% in the median and were mostly too high, most of all in the magnets Fe and FeSn, at 1.7 and 2.6 times the measured."}, "notes": ["BoltzTraP2 interpolated the bands from 7511 irreducible k-points. The sums over the Fermi surface are at 300 K, without spin–orbit coupling, averaged over magnetic domains. The plasma frequency is Drude's, unscreened. All electrons are taken to have one mean free path λ, which isn't calculated. Correlations that make electrons heavier are left out.", "These are the figures of the magnetic order that is given, and can change much with that order.", "The remaining notes are on the crystal's structure and ground state.", "r²SCAN puts the magnetic metals Cr, Fe and Co too low in energy beside many of their compounds, so one that has been made can seem unstable, most of all where that element is among its competing phases.", "r²SCAN can give a metal moments that are too large, or that the real one lacks, and can choose the wrong order."], "caution": "The crystal's structure or ground state is in some doubt; see the notes after the results.", "structure": {"cell": {"a": 2.841, "c": 14.212}, "sites": [["Co", "2g", 0, 0, 0.1998], ["Co", "2g", 0, 0, 0.4002], ["Ni", "1a", 0, 0, 0], ["Al", "1d", 0.5, 0.5, 0.5], ["Al", "2h", 0.5, 0.5, 0.1021], ["Al", "2h", 0.5, 0.5, 0.3009]], "relaxed_in": "r²SCAN", "starting_structure": "a calculated one from the Alexandria database"}, "values": {"plasma_frequency_eV": 3.9, "rms_fermi_velocity_1e5_m_per_s": 4.73, "resistivity_times_mean_free_path_1e-16_ohm_m2": 16.7, "lowest_plasma_frequency_eV": 3.81, "highest_plasma_frequency_eV": 3.94, "resistivity_times_mean_free_path_along_best_axis_1e-16_ohm_m2": 16.3, "resistivity_times_mean_free_path_along_worst_axis_1e-16_ohm_m2": 17.7}, "ground_state": {"method": "r²SCAN", "program": "dft", "energy_above_hull_meV_per_atom": 4, "magnetic_order": "antiferromagnetic"}, "notes_on_the_results": {"notes": ["The plasma frequency is 3.94 eV in the ab plane and 3.81 along c, with a root mean square of 3.90. On their own k-mesh, these sums have 0.30 states per eV and atom at the Fermi level.", "The resistivity times λ is 16.3 × 10⁻¹⁶ Ω m² in the ab plane and 17.7 along c, with a harmonic mean of 16.7.", "The remaining notes are on the crystal's structure and ground state.", "In its magnetic order, a distortion strains the crystal by up to 1.1%, which is averaged out in the structure that is given."]}, "run_times": {"this_property": ["r²SCAN single point with band energies, 40 runs (20 atoms, 420 k-points, spin-polarised): from 31 s (bands at 72 k-points) to 85 s (bands at 320 k-points) on 16 vCPUs (AMD EPYC), summing to 33 min.", "BoltzTraP2, band interpolation and Boltzmann transport, 5 runs (20 atoms, 20 bands): from 6 s (72 irreducible k-points) to 57 s (2,760 irreducible k-points) on 4 vCPUs (AMD EPYC), summing to 93 s.", "BoltzTraP2, band interpolation and Boltzmann transport (20 atoms, 20 bands, 7,511 irreducible k-points): 3.5 min on 32 vCPUs (AMD EPYC).", "Together these used 11 vCPU-hours."]}}